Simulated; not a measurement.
{"film": "amorphous In–Ga–Zn oxide (In:Ga:Zn = 5:1:3)", "defect": "one H in an oxygen vacancy", "method": "Plane-wave PAW DFT in VASP 6.6.1, with the potentials In_d, Ga_d_GW, Zn, O and H, at 450 eV, in a periodic amorphous cell of about 72 metal atoms, made self-consistent at the one k-point (¼, ¼, ¼). Each run begins with a rough one in PBEsol, which in a charged cell gives a BRMIX warning, as it starts from neutral atoms. Every run is a single point at a structure that r²SCAN relaxed in our DFT code, in a cell that a learned potential had quenched. A defect's structure is a minimum from a search about one site. It needn't be the lowest there, nor its charge the stable one. The cell has one defect for about 100 O, and a uniform background cancels any charge. Its O are matched to the perfect film's by the least movement, which also names any vacant site, and a distance from the defect is from the nearest of that site and its H. r²SCAN and LAK are meta-GGAs, and HSE06 is a screened hybrid. A quadrupole coupling, as NMR sees it, is C_Q = eQV_zz/h, where V_zz is the largest principal value in size of the electric field gradient at the nucleus, with the atoms at rest and no spin. η is that tensor's asymmetry, from 0 to 1, and near 1 the sign of C_Q means little. Q is 2.85783 for ²H, −25.58 for ¹⁷O, 772 for ¹¹⁵In, 107 for ⁷¹Ga and 122 for ⁶⁷Zn, in mb (Pyykkö, Mol. Phys. 116, 1328, 2018), the last good to 8%. The cores are frozen, so their polarisation is left out. The atoms described are any H, any hydroxyl's O, the nearest metal to any H on metal and, where electrons are trapped, the nearby metal or pair of metals whose spheres gain most s electrons in r²SCAN. Beside an H, those must also match the metals that hold the electrons in our DFT code. If that leaves no O or no metal, the most changed one is added, which is that within 4 Å whose 1s level the defect moves most, up or down. In, Ga and Zn count as bonded to O within 2.65, 2.35 and 2.5 Å, and to H within 2.45, 2.2 and 2.25, and H to O within 1.3.", "film's_making": "The film is modelled by 6 cubic, periodic and stoichiometric cells of 168 atoms, with no surface and no hydrogen of their own. A learned potential cooled each from a melt, at 10 K/ps from 1,900 to 700 K, at no pressure. 2 more of this film's cells were dropped for beginning to crystallise. r²SCAN relaxed the cells to zero pressure, though a cube keeps a shear stress of about 1 GPa, and aged them: it put a vacancy (neutral, and +2) or a proton at each O, or a hydride beside each metal atom, relaxed, undid that and relaxed again, and kept any form that was over 0.04 eV lower with no O–O or metal–metal bond. A wider search can still find lower ones. A sputtered or ALD film isn't made so, and its structure may differ.", "known_errors": "Against PySCF's r²SCAN with all electrons in 11 small molecules, the gradients at In, Ga and Zn were on average 10 to 12% too small with the usual potentials, and 2 to 4% with semicore ones, which free the next s and p shells. With either they were about 4% too small at O, and 3% too large at H. In four cells of amorphous InGaZnO₄, semicore potentials raised In's by 10%, Ga's by 9% and Zn's by 4%. No value here is corrected for that. In five defects' cells with the usual potentials, a cutoff of 600 eV or four k-points moved an element's in r²SCAN by under 1% on average. No larger cell was tried, and no second code has repeated a film.", "lab_check": "Against seven measured couplings of Zn, Ga and O in crystalline oxides and hydroxides, r²SCAN's median miss was 20%, which misses our bar of 15%, LAK's 20% and HSE06's 18%. r²SCAN's were 20 to 26% too small at three Ga, 43% at the one Zn, and up to 17% too large at three O. With semicore potentials, which we tried afterwards, its median miss was 18%. We found none at In or H, or in a film.", "series": "Quadrupole couplings: single H atoms in oxygen vacancies in amorphous In–Ga–Zn oxide (In:Ga:Zn = 5:1:3)", "cell": {"name": "cell 2, site 94", "atoms_with_no_defect": "In40 Ga8 Zn24 O96", "side_Å": 12.97, "film's_density_g/cm³": 6.31}, "charge": "−1", "hydrogen_is": "H on metal", "metals_about_the_vacant_site_in_the_perfect_film": "In3Zn", "atoms_within_4_Å_of_the_defect_or_described_below,_by_their_numbers_in_this_cell,_xyz_in_Å": "the vacant site: 0.29 0.14 -0.61; H 167: 0.00 0.00 0.00; Zn 62: -0.02 -0.57 1.53; In 4: 1.85 -0.45 -1.50; In 33: -1.97 -0.26 -0.38; In 6: 0.23 1.58 -2.64; O 165: -1.68 1.53 -1.53; O 77: -2.09 1.27 1.18; O 155: -1.82 -1.52 1.43; O 87: 1.26 -2.03 1.52; O 96: -1.36 -2.13 -1.39; O 90: 0.58 0.67 2.89; O 160: -0.57 -0.21 -3.69; O 102: 1.24 -2.16 -2.96; O 164: 1.09 3.37 -1.66; Zn 54: -0.76 2.12 2.74; O 136: 3.49 -1.48 -0.62; In 9: -1.98 3.00 0.05; Zn 52: -1.85 -3.13 0.30; O 81: 3.17 0.88 1.61; O 113: 3.72 1.02 -1.79; In 8: 3.02 -1.12 2.13", "about_this_form": ["A wider search in r²SCAN has since found a lower form at this site and charge.", "In r²SCAN this form's highest filled level lies over the conduction edge or within 0.3 eV of it, so in a larger cell the band may take its electrons.", "Its H is bonded as at charge +1, and metals nearby trap the two further electrons. Except in Ga-rich films with no In, such forms nearly always lie over their site's form at +1 in HSE06, even with the Fermi level at the conduction edge."], "nuclei": [{"nucleus": "²H of atom 167", "is": "an H on metal", "neighbours_(and_how_many_O_each_metal_has)": "Zn at 1.64 Å (3 O), In at 2.02 Å (5 O), In at 2.43 Å (3 O); nearest O at 2.72 and 2.74 Å", "C_Q_MHz": {"r²SCAN": 0.04, "LAK": 0.042, "HSE06": 0.041}, "η": {"r²SCAN": 0.87, "LAK": 0.89, "HSE06": 0.88}}, {"nucleus": "¹⁷O of atom 87", "is": "the most changed O within 4 Å", "neighbours_(and_how_many_O_each_metal_has)": "Zn at 1.93 Å (3 O), In at 2.07 Å (4 O), In at 2.10 Å (6 O)", "from_the_defect_Å": 2.83, "in_the_perfect_film": "Zn at 2.02 Å (5 O), In at 2.11 Å (5 O), In at 2.20 Å (6 O), In at 2.22 Å (6 O)", "moved_from_there_Å": 0.33, "in_the_perfect_film_in_r²SCAN": {"C_Q_MHz": 2.78, "η": 0.37}, "C_Q_MHz": {"r²SCAN": -3.64, "LAK": -3.47, "HSE06": -3.84}, "η": {"r²SCAN": 0.91, "LAK": 0.91, "HSE06": 0.89}}, {"nucleus": "⁶⁷Zn of atom 62", "is": "the nearest metal to an H on metal", "neighbours": "O at 1.93, 1.94 and 2.04 Å; H at 1.64 Å; nearest metal In at 2.75 Å", "from_the_defect_Å": 1.64, "in_the_perfect_film": "O at 1.91, 2.02, 2.09, 2.15 and 2.24 Å; nearest metal In at 2.75 Å", "moved_from_there_Å": 0.41, "in_the_perfect_film_in_r²SCAN": {"C_Q_MHz": 20.5, "η": 0.66}, "C_Q_MHz": {"r²SCAN": 15.6, "LAK": 15.9, "HSE06": 15.8}, "η": {"r²SCAN": 0.39, "LAK": 0.41, "HSE06": 0.44}}, {"nucleus": "¹¹⁵In of atom 4", "is": "a metal with a share of the trapped electrons", "neighbours": "O at 2.12, 2.33 and 2.40 Å; H at 2.43 Å; nearest metal In at 2.84 Å", "from_the_defect_Å": 1.89, "in_the_perfect_film": "O at 2.07, 2.10, 2.17, 2.22, 2.23 and 2.61 Å; nearest metal Zn at 3.06 Å", "moved_from_there_Å": 1.5, "s_electrons_gained_in_r²SCAN": 0.27, "in_the_perfect_film_in_r²SCAN": {"C_Q_MHz": -280, "η": 0.52}, "C_Q_MHz": {"r²SCAN": -412, "LAK": -420, "HSE06": -439}, "η": {"r²SCAN": 0.57, "LAK": 0.55, "HSE06": 0.55}}, {"nucleus": "¹¹⁵In of atom 6", "is": "a metal with a share of the trapped electrons", "neighbours": "O at 2.21, 2.21, 2.22, 2.22 and 2.27 Å; nearest metal In at 2.84 Å", "from_the_defect_Å": 2.5, "in_the_perfect_film": "O at 2.17, 2.17, 2.23, 2.23, 2.26 and 2.49 Å; nearest metal In at 3.26 Å", "moved_from_there_Å": 0.25, "s_electrons_gained_in_r²SCAN": 0.08, "in_the_perfect_film_in_r²SCAN": {"C_Q_MHz": 207, "η": 0.57}, "C_Q_MHz": {"r²SCAN": 86, "LAK": 82, "HSE06": 88}, "η": {"r²SCAN": 0.83, "LAK": 0.84, "HSE06": 0.86}}], "other_atoms_within_4_Å": {"columns": "the atom (and its neighbours), its distance from the defect in Å, C_Q in MHz in the perfect film in r²SCAN, the same here in r²SCAN, LAK and HSE06, and η here in r²SCAN", "rows": ["In 33 (5 O and 1 H, was 6 O) 2.02 -126 91 90 96 0.56", "O 165 (In3Zn) 2.59 0.78 -1.29 -1.22 -1.27 0.91", "O 77 (In2Zn2, was In2Zn3) 2.72 1.33 1.53 1.37 1.66 0.77", "O 155 (InZn3) 2.77 3.47 2.89 2.75 3.01 0.26", "O 96 (In2Zn2, was In3Zn2) 2.88 3.51 4.91 4.64 5.13 0.49", "O 90 (In2Zn2) 3.02 2.04 1.96 1.86 2.05 0.55", "O 160 (In2Zn2) 3.21 2.52 2.43 2.25 2.57 0.64", "O 102 (In3Zn) 3.42 -1.43 0.49 0.53 0.43 0.40", "O 164 (In3Zn) 3.49 -2.67 2.16 1.92 2.35 0.70", "Zn 54 (5 O) 3.55 16.1 11.9 12.1 12.3 0.28", "O 136 (In3, was In4) 3.58 2.86 3.78 3.56 3.96 0.93", "In 9 (5 O) 3.59 -216 -254 -253 -268 0.69", "Zn 52 (4 O) 3.64 20.0 21.4 21.8 21.5 0.14", "O 81 (In3) 3.66 6.34 6.02 5.59 6.32 0.40", "O 113 (In4, was In3) 3.73 4.09 1.96 1.89 2.29 0.71", "In 8 (4 O, was 5 O) 3.86 279 285 281 301 0.57"]}, "run_times": ["r²SCAN ground state, with core levels and field gradients, in VASP, 2 runs (168 atoms): 593 to 614 s each on 16 vCPUs (Intel Xeon).", "LAK ground state, with core levels and field gradients, in VASP (168 atoms): 817 s on 16 vCPUs (Intel Xeon).", "HSE06 ground state, with core levels and field gradients, in VASP (168 atoms): 3,116 s on 16 vCPUs (Intel Xeon)."]}